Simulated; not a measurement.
{"conductor": "Pt (fcc)", "space_group": "Fm-3m (225)", "shape": "a free-standing (111) film", "atoms_in_the_bare_cut's_repeat": "Pt6", "nominal_thickness_nm_at_PBEsol's_lattice": 1.36, "series": ["The (111) films of Pt (fcc)"], "about": "The ballistic conductance counts the channels that are open along the current, with the atoms at rest. It's the most that this perfect periodic structure could pass, with ideal contacts, and isn't a resistivity: a real line conducts far less once it's longer than a mean free path, and roughness can scatter its surface's states most.", "method": "Plane-wave PAW DFT in VASP, in PBEsol, r²SCAN, RPBE and PBEsol+SOC, at 450 eV, with the datasets Pt, about 15 Å of vacuum and no dipole correction. The structure is PBEsol's, and in r²SCAN and RPBE it's scaled evenly to that method's own bulk volume, without being relaxed again. PBEsol+SOC adds spin–orbit coupling to PBEsol's converged potential, without further self-consistency. The self-consistent run, which gives the work function, has a Gaussian smearing of 0.06 eV, and k-points that span 60 Å or more. In its fixed potential we took the bands and their slopes at 792 k-points in PBEsol, on a mesh that is 2 times as fine near the Fermi level. Our own script then continued each level linearly across its cell of that mesh, found the chemical potential at 300 K, and averaged the number of open channels over the electrons' energies. The bulk's values are calculated likewise, along the same direction. The nominal thickness is that of a layer that holds the conductor's atoms at the bulk's mean volume for an atom. The excess energy is at 0 K, over as much of the bulk crystal as its atoms make. 1 fΩ m² is 10⁻¹⁵ Ω m², and one quantum is 77.5 µS.", "structure_found_by": "It's a flat cut through the crystal. It keeps PBEsol's bulk lattice along its plane, in the shortest repeat. PBEsol relaxed all its atoms, both as cut and from a shaken start with no symmetry. The shaken one ended no lower, to within 4 meV, so PBEsol then relaxed the other. Longer repeats and other packings weren't searched, so it needn't be the lowest form, and a real film might reconstruct or break up. PBEsol's relaxation has 0.1 eV of smearing, and k-points that span 40 Å or more. With those it also tried a start with parallel moments and one with mixed signs. No moment of 0.1 μB stayed that lowers the cell by 3 meV, so the final runs start with no spin.", "tests": "Our sums gave free electrons' exact conductance within 1% in one, two and three dimensions, but they can miscount at a node or a small gap, usually upwards, unless the mesh there is very fine. Several metals' bulk conductances are within about 1% of those that a second code, our DFT code, gave by another method, and CoSi's and CuAl2's within 3%. A finer mesh moved most tested bulks' by at most about 1%. In seven films, of Cu, Ru, Mo, NiAl, MoP, CoSi and NbAs, a cutoff of 600 eV, 5 Å more vacuum, denser k-points or a finer mesh for the bands moved r²SCAN's conductance by at most 1.1%, its excess energy by 0.4% and its work function by 0.03 eV (0.7%). ", "lab_check": "The conductance hasn't been checked against measurements. The work functions missed our check, on 24 clean faces of ten elements, in films of 1.5 nm or more, against Derry, Kern and Worth's recommended values (as arXiv:1902.07811 quotes them). On average r²SCAN's were 0.28 eV (5.9%) off, PBEsol's 0.20 eV (4.2%) and RPBE's 0.41 eV (8.7%), mostly too low, where our mark was 5%. Their changes between faces were 38 to 43% off, against a mark of 35%, though about 89% had the right sign.", "results": {"PBEsol": {"ballistic_conductance_along": {"[10-1]": {"in_quanta_of_2e2_over_h_per_nm_of_width": 32.2, "per_area_of_the_cross_section_per_fOhm_m2": 1.84, "the_bulk's_per_fOhm_m2": 2.14, "over_the_bulk's": 0.86, "quanta_with_the_chemical_potential_shifted_by_eV": {"-0.2": 34.7, "-0.1": 34.6, "+0.1": 28.6, "+0.2": 24.3}, "conductivity_over_the_bulk's_if_all_states_had_one_lifetime": 0.73}, "[1-21]": {"in_quanta_of_2e2_over_h_per_nm_of_width": 30.9, "per_area_of_the_cross_section_per_fOhm_m2": 1.77, "the_bulk's_per_fOhm_m2": 2.17, "over_the_bulk's": 0.816, "quanta_with_the_chemical_potential_shifted_by_eV": {"-0.2": 33.5, "-0.1": 33.5, "+0.1": 27.2, "+0.2": 22.9}, "conductivity_over_the_bulk's_if_all_states_had_one_lifetime": 0.73}}, "density_of_states_at_the_chemical_potential_per_eV_and_atom_of_the_conductor": 1.95, "the_bulk's_density_of_states": 2.0, "work_function_eV": 5.87, "excess_energy_eV_per_atom": 0.253, "excess_energy_per_nominal_surface_J_m2": 1.83}, "r²SCAN": {"lengths_scaled_by": 1.0068, "ballistic_conductance_along": {"[10-1]": {"in_quanta_of_2e2_over_h_per_nm_of_width": 31.4, "per_area_of_the_cross_section_per_fOhm_m2": 1.78, "the_bulk's_per_fOhm_m2": 2.03, "over_the_bulk's": 0.877, "quanta_with_the_chemical_potential_shifted_by_eV": {"-0.2": 33.6, "-0.1": 33.2, "+0.1": 27.5, "+0.2": 23.8}, "conductivity_over_the_bulk's_if_all_states_had_one_lifetime": 0.739}, "[1-21]": {"in_quanta_of_2e2_over_h_per_nm_of_width": 30.2, "per_area_of_the_cross_section_per_fOhm_m2": 1.71, "the_bulk's_per_fOhm_m2": 2.06, "over_the_bulk's": 0.831, "quanta_with_the_chemical_potential_shifted_by_eV": {"-0.2": 32.4, "-0.1": 32.1, "+0.1": 26.1, "+0.2": 22.5}, "conductivity_over_the_bulk's_if_all_states_had_one_lifetime": 0.739}}, "density_of_states_at_the_chemical_potential_per_eV_and_atom_of_the_conductor": 1.88, "the_bulk's_density_of_states": 1.97, "work_function_eV": 5.78, "excess_energy_eV_per_atom": 0.234, "excess_energy_per_nominal_surface_J_m2": 1.67}, "RPBE": {"lengths_scaled_by": 1.0189, "ballistic_conductance_along": {"[10-1]": {"in_quanta_of_2e2_over_h_per_nm_of_width": 31.6, "per_area_of_the_cross_section_per_fOhm_m2": 1.77, "the_bulk's_per_fOhm_m2": 2.01, "over_the_bulk's": 0.882, "quanta_with_the_chemical_potential_shifted_by_eV": {"-0.2": 33.3, "-0.1": 34.0, "+0.1": 27.1, "+0.2": 22.5}, "conductivity_over_the_bulk's_if_all_states_had_one_lifetime": 0.741}, "[1-21]": {"in_quanta_of_2e2_over_h_per_nm_of_width": 30.3, "per_area_of_the_cross_section_per_fOhm_m2": 1.7, "the_bulk's_per_fOhm_m2": 2.04, "over_the_bulk's": 0.833, "quanta_with_the_chemical_potential_shifted_by_eV": {"-0.2": 32.3, "-0.1": 32.8, "+0.1": 25.7, "+0.2": 21.2}, "conductivity_over_the_bulk's_if_all_states_had_one_lifetime": 0.741}}, "density_of_states_at_the_chemical_potential_per_eV_and_atom_of_the_conductor": 2.15, "the_bulk's_density_of_states": 2.21, "work_function_eV": 5.56, "excess_energy_eV_per_atom": 0.182, "excess_energy_per_nominal_surface_J_m2": 1.27}, "PBEsol+SOC": {"ballistic_conductance_along": {"[10-1]": {"in_quanta_of_2e2_over_h_per_nm_of_width": 26.8, "per_area_of_the_cross_section_per_fOhm_m2": 1.53, "the_bulk's_per_fOhm_m2": 1.76, "over_the_bulk's": 0.868, "quanta_with_the_chemical_potential_shifted_by_eV": {"-0.2": 30.2, "-0.1": 29.3, "+0.1": 24.5, "+0.2": 22.8}, "conductivity_over_the_bulk's_if_all_states_had_one_lifetime": 0.732}, "[1-21]": {"in_quanta_of_2e2_over_h_per_nm_of_width": 25.9, "per_area_of_the_cross_section_per_fOhm_m2": 1.48, "the_bulk's_per_fOhm_m2": 1.77, "over_the_bulk's": 0.833, "quanta_with_the_chemical_potential_shifted_by_eV": {"-0.2": 28.9, "-0.1": 28.5, "+0.1": 23.6, "+0.2": 21.9}, "conductivity_over_the_bulk's_if_all_states_had_one_lifetime": 0.732}}, "density_of_states_at_the_chemical_potential_per_eV_and_atom_of_the_conductor": 1.75, "the_bulk's_density_of_states": 1.74}}, "agreement_on_the_conductance_per_area": {"[10-1]": {"range_across_methods_as_percent_of_their_mean": 18, "it_is": "below the bulk's in every method"}, "[1-21]": {"range_across_methods_as_percent_of_their_mean": 17, "it_is": "below the bulk's in every method"}}, "inside_the_film": {"about": "In PBEsol. The shares of the conductance along [10-1] weigh each state by its projections on the atoms' spheres, which favour d orbitals.", "layers": 6, "spacings_of_the_top_layers_in_the_bulk_and_here_A": [[2.262, 2.281], [2.262, 2.25], [2.262, 2.242]], "percent_of_the_conductance_by_layer_from_the_top": [["Pt", 15.4], ["Pt", 17.6], ["Pt", 17.0], ["Pt", 17.0], ["Pt", 17.6], ["Pt", 15.4]]}, "structure_in_PBEsol": {"repeat_A": [[2.7698, 0.0, 0.0], [1.3849, 2.3988, 0.0]], "currents'_directions": {"[10-1]": [1.0, 0.0, 0.0], "[1-21]": [0.0, -1.0, 0.0]}, "atoms_A": [["Pt", 2.77, 1.599, 7.499], ["Pt", 1.385, 0.8, 9.779], ["Pt", 0.0, 0.0, 12.029], ["Pt", 2.77, 1.599, 14.271], ["Pt", 1.385, 0.8, 16.521], ["Pt", 0.0, 0.0, 18.801]]}, "run_times": ["PBEsol relaxation of a bulk crystal, in VASP, 2 runs (1 atoms): 8 to 11 s each on 16 vCPUs (AMD EPYC).", "PBEsol bands of a bulk crystal, in VASP (1 atoms): 111 s on 16 vCPUs (AMD EPYC).", "r²SCAN relaxation of a bulk crystal, in VASP, 2 runs (1 atoms): 14 to 28 s each on 16 vCPUs (AMD EPYC).", "r²SCAN bands of a bulk crystal, in VASP (1 atoms): 319 s on 16 vCPUs (AMD EPYC).", "RPBE relaxation of a bulk crystal, in VASP, 2 runs (1 atoms): 6 to 22 s each on 16 vCPUs (AMD EPYC).", "RPBE bands of a bulk crystal, in VASP (1 atoms): 39 s on 16 vCPUs (AMD EPYC).", "PBEsol bands with spin–orbit coupling of a bulk crystal, in VASP (1 atoms): 564 s on 16 vCPUs (AMD EPYC).", "PBEsol relaxation of a film, in VASP, 3 runs (6 atoms): 33 to 299 s each on 16 vCPUs (AMD EPYC).", "PBEsol single point of a film, in VASP, 2 runs (6 atoms): 62 to 68 s each on 16 vCPUs (AMD EPYC, Intel Xeon).", "PBEsol bands of a film, in VASP (6 atoms): 760 s on 16 vCPUs (AMD EPYC).", "PBEsol single point of a bulk crystal, in VASP (1 atoms): 41 s on 16 vCPUs (AMD EPYC).", "r²SCAN bands of a film, in VASP (6 atoms): 1,945 s on 16 vCPUs (Intel Xeon).", "r²SCAN single point of a bulk crystal, in VASP (1 atoms): 48 s on 16 vCPUs (AMD EPYC).", "RPBE bands of a film, in VASP (6 atoms): 522 s on 16 vCPUs (AMD EPYC).", "RPBE single point of a bulk crystal, in VASP (1 atoms): 27 s on 16 vCPUs (Intel Xeon).", "PBEsol bands with spin–orbit coupling of a film, in VASP (6 atoms): 3,570 s on 16 vCPUs (AMD EPYC)."]}